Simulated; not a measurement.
{"material": "amorphous Al₂Zr₂O₇ on 4H-SiC", "family": "amorphous insulators on GaN and silicon carbide", "design": {"channel": "4H-SiC", "host": "Al", "guest": "Zr", "share": 0.5, "nitrogen": 0}, "what": "one periodic stack of amorphous Al₂Zr₂O₇ and 4H-SiC(0001), with two interfaces", "formula": "Al18Zr18C120H24O75Si120", "method": "Quenched from the melt with the learned potential PET-MAD, and partly relaxed in r²SCAN with the channel's inner planes held. The barriers use this stack's line-up, HSE06 edges for the channel, and dielectric-dependent PBE0 edges for the vibrating glass. The channel is two mirrored halves, whose backs are capped with hydrogen and face each other across a gap.", "check_against_measurements": {"summary": "Barriers for holes were compared with 18 photoemission values from three groups, mostly of simple oxides on GaN. A change of insulator within one group's values was 0.63 eV off, against 1.03 eV for predicting no change, but among the metal oxides alone it was hardly better than predicting no change. Barriers for electrons failed the same check (1.6 eV off, no better than no change), and oxynitrides, the interface's own dipole and the other properties are unchecked.", "properties": {"barrier for holes": {"bar": "missed, with an error in a change of 0.63 eV, where 0.5 was allowed and predicting no change gives 1.03", "least_change_taken_as_resolved": "0.65 eV"}}, "failed": {"barrier for electrons": "an error in a change of 1.63 eV, against a bar of 0.50 and 1.60 for predicting no change"}}, "known_limit": "Against 12 measured cases on GaN and SiC, ten of this method's conduction edges were within about 0.8 eV, as often high as low. MgO's was about 3 eV too low, and that of an oxide of Al and Ti 1.5 eV too high. So a change in the barrier for electrons between insulators was no better than predicting none.", "caveats": ["By our own rule, a cell is partly crystallised if its cations' strongest Bragg peak is over half a perfect crystal's. Glassy ones have 0.15 to 0.4 of it, and some lie between.", "The hybrid's gaps of these glasses can miss those of real films by about 2 eV either way. Silica's is 9.9 eV against a measured 8.9 (Afanas'ev and Stesmans, 2000), and MgO's barriers on GaN are 2.3 eV for holes and 0.1 for electrons, against a measured 1.2 and 2.8 (Supardan and colleagues, 2019)."], "against_photoemission": "This very pair wasn't compared. In the check's Al₂O₃ on 4H-SiC, the insulator's conduction edge over the channel's valence edge is 0.82 eV below one group's measured value, and the barrier for holes is 0.71 eV above one group's measured value. In the check's Al₂Hf₂O₇ on 4H-SiC, the insulator's conduction edge over the channel's valence edge is 0.24 eV below one group's measured value, and the barrier for holes is 1.01 eV above one group's measured value. This design may miss by another amount.", "quench_ps": 13.8, "partly_crystallised": false, "strongest_bragg_peak_of_the_cations": 0.273, "barriers_ev": {"electrons": 0.684, "holes": 2.51}, "r2scan_gap_at_one_k_point_ev": 2.738, "largest_force_left_ev_angstrom": 0.116, "structure_from_learned_potential": {"lattice_angstrom": [[9.228, 5.328, 0.0], [-9.228, 5.328, 0.0], [0.0, 0.0, 45.375]], "sites_fractional": [["Si", 0.997, 0.4977, 0.6042], ["Si", 0.1663, 0.832, 0.6037], ["Si", 0.9981, 0.9961, 0.6046], ["Si", 0.1639, 0.3335, 0.6044], ["Si", 0.3325, 0.6643, 0.604], ["Si", 0.3314, 0.1672, 0.6076], ["Si", 0.4959, 0.4986, 0.6033], ["Si", 0.6644, 0.8307, 0.6051], ["Si", 0.502, 0.001, 0.6033], ["Si", 0.6644, 0.3305, 0.604], ["Si", 0.8309, 0.6664, 0.6031], ["Si", 0.8345, 0.1683, 0.6038], ["C", 0.1655, 0.6644, 0.5906], ["C", 0.3338, 0.0017, 0.5913], ["C", 0.1651, 0.1658, 0.5917], ["C", 0.3304, 0.4978, 0.5897], ["C", 0.4991, 0.8322, 0.5905], ["C", 0.4978, 0.3316, 0.5912], ["C", 0.6643, 0.6659, 0.59], ["C", 0.8314, 0.9985, 0.5913], ["C", 0.6674, 0.167, 0.5896], ["C", 0.831, 0.499, 0.5904], ["C", 0.9988, 0.8313, 0.5897], ["C", 0.9992, 0.3331, 0.5898], ["Si", 0.1664, 0.6661, 0.5487], ["Si", 0.3334, 0.0009, 0.5491], ["Si", 0.1667, 0.1665, 0.5493], ["Si", 0.3325, 0.4994, 0.5484], ["Si", 0.4999, 0.8331, 0.5487], ["Si", 0.4991, 0.3325, 0.549], ["Si", 0.6662, 0.6667, 0.5484], ["Si", 0.8328, 0.9996, 0.549], ["Si", 0.6669, 0.1668, 0.5483], ["Si", 0.8329, 0.4998, 0.5486], ["Si", 0.9997, 0.833, 0.5484], ["Si", 0.0, 0.3333, 0.5484], ["C", 0.1667, 0.5, 0.5347], ["C", 0.3333, 0.8333, 0.5347], ["C", 0.1667, 1.0, 0.5347], ["C", 0.3333, 0.3333, 0.5347], ["C", 0.5, 0.6667, 0.5347], ["C", 0.5, 0.1667, 0.5347], ["C", 0.6667, 0.5, 0.5347], ["C", 0.8333, 0.8333, 0.5347], ["C", 0.6667, 1.0, 0.5347], ["C", 0.8333, 0.3333, 0.5347], ["C", 0.0, 0.6667, 0.5347], ["C", 0.0, 0.1667, 0.5347], ["Si", 0.1667, 0.5, 0.493], ["Si", 0.3333, 0.8333, 0.493], ["Si", 0.1667, 1.0, 0.493], ["Si", 0.3333, 0.3333, 0.493], ["Si", 0.5, 0.6667, 0.493], ["Si", 0.5, 0.1667, 0.493], ["Si", 0.6667, 0.5, 0.493], ["Si", 0.8333, 0.8333, 0.493], ["Si", 0.6667, 1.0, 0.493], ["Si", 0.8333, 0.3333, 0.493], ["Si", 0.0, 0.6667, 0.493], ["Si", 0.0, 0.1667, 0.493], ["C", 0.1667, 0.6667, 0.4791], ["C", 0.3333, 0.0, 0.4791], ["C", 0.1667, 0.1667, 0.4791], ["C", 0.3333, 0.5, 0.4791], ["C", 0.5, 0.8333, 0.4791], ["C", 0.5, 0.3333, 0.4791], ["C", 0.6667, 0.6667, 0.4791], ["C", 0.8333, 0.0, 0.4791], ["C", 0.6667, 0.1667, 0.4791], ["C", 0.8333, 0.5, 0.4791], ["C", 0.0, 0.8333, 0.4791], ["C", 0.0, 0.3333, 0.4791], ["Si", 0.1667, 0.6667, 0.4375], ["Si", 0.3333, 0.0, 0.4375], ["Si", 0.1667, 0.1667, 0.4375], ["Si", 0.3333, 0.5, 0.4375], ["Si", 0.5, 0.8333, 0.4375], ["Si", 0.5, 0.3333, 0.4375], ["Si", 0.6667, 0.6667, 0.4375], ["Si", 0.8333, 0.0, 0.4375], ["Si", 0.6667, 0.1667, 0.4375], ["Si", 0.8333, 0.5, 0.4375], ["Si", 0.0, 0.8333, 0.4375], ["Si", 0.0, 0.3333, 0.4375], ["C", 1.0, 0.5, 0.4237], ["C", 0.1667, 0.8333, 0.4237], ["C", 0.0, 0.0, 0.4237], ["C", 0.1667, 0.3333, 0.4237], ["C", 0.3333, 0.6667, 0.4237], ["C", 0.3333, 0.1667, 0.4237], ["C", 0.5, 0.5, 0.4237], ["C", 0.6667, 0.8333, 0.4237], ["C", 0.5, 1.0, 0.4237], ["C", 0.6667, 0.3333, 0.4237], ["C", 0.8333, 0.6667, 0.4237], ["C", 0.8333, 0.1667, 0.4237], ["Si", 1.0, 0.5, 0.382], ["Si", 0.1667, 0.8333, 0.382], ["Si", 0.0, 0.0, 0.382], ["Si", 0.1667, 0.3333, 0.382], ["Si", 0.3333, 0.6667, 0.382], ["Si", 0.3333, 0.1667, 0.382], ["Si", 0.5, 0.5, 0.382], ["Si", 0.6667, 0.8333, 0.382], ["Si", 0.5, 1.0, 0.382], ["Si", 0.6667, 0.3333, 0.382], ["Si", 0.8333, 0.6667, 0.382], ["Si", 0.8333, 0.1667, 0.382], ["C", 0.1667, 0.6667, 0.3681], ["C", 0.3333, 0.0, 0.3681], ["C", 0.1667, 0.1667, 0.3681], ["C", 0.3333, 0.5, 0.3681], ["C", 0.5, 0.8333, 0.3681], ["C", 0.5, 0.3333, 0.3681], ["C", 0.6667, 0.6667, 0.3681], ["C", 0.8333, 0.0, 0.3681], ["C", 0.6667, 0.1667, 0.3681], ["C", 0.8333, 0.5, 0.3681], ["C", 0.0, 0.8333, 0.3681], ["C", 0.0, 0.3333, 0.3681], ["H", 0.1667, 0.6667, 0.3445], ["H", 0.3333, 0.0, 0.3445], ["H", 0.1667, 0.1667, 0.3445], ["H", 0.3333, 0.5, 0.3445], ["H", 0.5, 0.8333, 0.3445], ["H", 0.5, 0.3333, 0.3445], ["H", 0.6667, 0.6667, 0.3445], ["H", 0.8333, 0.0, 0.3445], ["H", 0.6667, 0.1667, 0.3445], ["H", 0.8333, 0.5, 0.3445], ["H", 0.0, 0.8333, 0.3445], ["H", 0.0, 0.3333, 0.3445], ["Si", 0.9979, 0.5011, 0.0012], ["Si", 0.1756, 0.8383, 0.9991], ["Si", 0.0034, 0.0026, 0.9992], ["Si", 0.1683, 0.334, 0.0013], ["Si", 0.3308, 0.6637, 0.9999], ["Si", 0.3389, 0.1707, 0.0003], ["Si", 0.5013, 0.502, 0.9994], ["Si", 0.6672, 0.8377, 0.9982], ["Si", 0.5028, 0.0012, 0.0005], ["Si", 0.6683, 0.3401, 0.0002], ["Si", 0.8363, 0.672, 0.9993], ["Si", 0.836, 0.1692, 0.9998], ["C", 0.1662, 0.6683, 0.0136], ["C", 0.3373, 0.0025, 0.0139], ["C", 0.1692, 0.167, 0.0139], ["C", 0.3348, 0.501, 0.0141], ["C", 0.4989, 0.8327, 0.0135], ["C", 0.5028, 0.3367, 0.0147], ["C", 0.6688, 0.6713, 0.0126], ["C", 0.8362, 0.0023, 0.0133], ["C", 0.669, 0.1706, 0.013], ["C", 0.8338, 0.5037, 0.0143], ["C", 0.0057, 0.8368, 0.0127], ["C", 0.0004, 0.3354, 0.0141], ["Si", 0.1666, 0.6673, 0.0554], ["Si", 0.3338, 0.0002, 0.0555], ["Si", 0.167, 0.1665, 0.0554], ["Si", 0.334, 0.5003, 0.0555], ["Si", 0.4998, 0.8329, 0.0552], ["Si", 0.5005, 0.334, 0.0557], ["Si", 0.667, 0.6677, 0.0547], ["Si", 0.8339, 0.0001, 0.055], ["Si", 0.667, 0.1674, 0.0552], ["Si", 0.833, 0.5007, 0.0557], ["Si", 0.0011, 0.834, 0.055], ["Si", 0.9998, 0.3334, 0.0557], ["C", 0.1667, 0.5, 0.0692], ["C", 0.3333, 0.8333, 0.0692], ["C", 0.1667, 1.0, 0.0692], ["C", 0.3333, 0.3333, 0.0692], ["C", 0.5, 0.6667, 0.0692], ["C", 0.5, 0.1667, 0.0692], ["C", 0.6667, 0.5, 0.0692], ["C", 0.8333, 0.8333, 0.0692], ["C", 0.6667, 1.0, 0.0692], ["C", 0.8333, 0.3333, 0.0692], ["C", 0.0, 0.6667, 0.0692], ["C", 0.0, 0.1667, 0.0692], ["Si", 0.1667, 0.5, 0.111], ["Si", 0.3333, 0.8333, 0.111], ["Si", 0.1667, 1.0, 0.111], ["Si", 0.3333, 0.3333, 0.111], ["Si", 0.5, 0.6667, 0.111], ["Si", 0.5, 0.1667, 0.111], ["Si", 0.6667, 0.5, 0.111], ["Si", 0.8333, 0.8333, 0.111], ["Si", 0.6667, 1.0, 0.111], ["Si", 0.8333, 0.3333, 0.111], ["Si", 0.0, 0.6667, 0.111], ["Si", 0.0, 0.1667, 0.111], ["C", 0.1667, 0.6667, 0.1249], ["C", 0.3333, 0.0, 0.1249], ["C", 0.1667, 0.1667, 0.1249], ["C", 0.3333, 0.5, 0.1249], ["C", 0.5, 0.8333, 0.1249], ["C", 0.5, 0.3333, 0.1249], ["C", 0.6667, 0.6667, 0.1249], ["C", 0.8333, 0.0, 0.1249], ["C", 0.6667, 0.1667, 0.1249], ["C", 0.8333, 0.5, 0.1249], ["C", 0.0, 0.8333, 0.1249], ["C", 0.0, 0.3333, 0.1249], ["Si", 0.1667, 0.6667, 0.1665], ["Si", 0.3333, 0.0, 0.1665], ["Si", 0.1667, 0.1667, 0.1665], ["Si", 0.3333, 0.5, 0.1665], ["Si", 0.5, 0.8333, 0.1665], ["Si", 0.5, 0.3333, 0.1665], ["Si", 0.6667, 0.6667, 0.1665], ["Si", 0.8333, 0.0, 0.1665], ["Si", 0.6667, 0.1667, 0.1665], ["Si", 0.8333, 0.5, 0.1665], ["Si", 0.0, 0.8333, 0.1665], ["Si", 0.0, 0.3333, 0.1665], ["C", 1.0, 0.5, 0.1802], ["C", 0.1667, 0.8333, 0.1802], ["C", 0.0, 0.0, 0.1802], ["C", 0.1667, 0.3333, 0.1802], ["C", 0.3333, 0.6667, 0.1802], ["C", 0.3333, 0.1667, 0.1802], ["C", 0.5, 0.5, 0.1802], ["C", 0.6667, 0.8333, 0.1802], ["C", 0.5, 1.0, 0.1802], ["C", 0.6667, 0.3333, 0.1802], ["C", 0.8333, 0.6667, 0.1802], ["C", 0.8333, 0.1667, 0.1802], ["Si", 1.0, 0.5, 0.222], ["Si", 0.1667, 0.8333, 0.222], ["Si", 0.0, 0.0, 0.222], ["Si", 0.1667, 0.3333, 0.222], ["Si", 0.3333, 0.6667, 0.222], ["Si", 0.3333, 0.1667, 0.222], ["Si", 0.5, 0.5, 0.222], ["Si", 0.6667, 0.8333, 0.222], ["Si", 0.5, 1.0, 0.222], ["Si", 0.6667, 0.3333, 0.222], ["Si", 0.8333, 0.6667, 0.222], ["Si", 0.8333, 0.1667, 0.222], ["C", 0.1667, 0.6667, 0.2359], ["C", 0.3333, 0.0, 0.2359], ["C", 0.1667, 0.1667, 0.2359], ["C", 0.3333, 0.5, 0.2359], ["C", 0.5, 0.8333, 0.2359], ["C", 0.5, 0.3333, 0.2359], ["C", 0.6667, 0.6667, 0.2359], ["C", 0.8333, 0.0, 0.2359], ["C", 0.6667, 0.1667, 0.2359], ["C", 0.8333, 0.5, 0.2359], ["C", 0.0, 0.8333, 0.2359], ["C", 0.0, 0.3333, 0.2359], ["H", 0.1667, 0.6667, 0.2594], ["H", 0.3333, 0.0, 0.2594], ["H", 0.1667, 0.1667, 0.2594], ["H", 0.3333, 0.5, 0.2594], ["H", 0.5, 0.8333, 0.2594], ["H", 0.5, 0.3333, 0.2594], ["H", 0.6667, 0.6667, 0.2594], ["H", 0.8333, 0.0, 0.2594], ["H", 0.6667, 0.1667, 0.2594], ["H", 0.8333, 0.5, 0.2594], ["H", 0.0, 0.8333, 0.2594], ["H", 0.0, 0.3333, 0.2594], ["O", 0.6887, 0.5639, 0.6874], ["Al", 0.6801, 0.0059, 0.9425], ["O", 0.2998, 0.0025, 0.9108], ["O", 0.9816, 0.196, 0.6918], ["Zr", 0.3947, 0.9, 0.872], ["Zr", 0.2448, 0.2594, 0.7794], ["O", 0.1568, 0.4898, 0.6846], ["O", 0.2046, 0.8547, 0.9621], ["Zr", 0.9721, 0.0484, 0.7151], ["O", 0.2814, 0.161, 0.8585], ["O", 0.918, 0.5567, 0.8597], ["O", 0.9287, 0.7834, 0.7552], ["Zr", 0.8261, 0.4973, 0.6697], ["O", 0.1613, 0.3514, 0.6408], ["Al", 0.4518, 0.2214, 0.838], ["O", 0.3034, 0.6903, 0.849], ["O", 0.8258, 0.3238, 0.6838], ["Al", 0.8896, 0.6595, 0.8907], ["Al", 0.8411, 0.5207, 0.9449], ["O", 0.0031, 0.6632, 0.6902], ["O", 0.4899, 0.6525, 0.6852], ["O", 0.1884, 0.8597, 0.8508], ["O", 0.7475, 0.6644, 0.8716], ["Al", 0.3382, 0.2034, 0.6822], ["O", 0.306, 0.7956, 0.6926], ["O", 0.6541, 0.8123, 0.6417], ["Zr", 0.0596, 0.9769, 0.8484], ["O", 0.4673, 0.3118, 0.9103], ["O", 0.3424, 0.6611, 0.6402], ["O", 0.7744, 0.4738, 0.9082], ["O", 0.6184, 0.6471, 0.7373], ["Zr", 0.5945, 0.3669, 0.7636], ["O", 0.1066, 0.5975, 0.7413], ["Al", 0.4966, 0.3398, 0.9471], ["O", 0.5736, 0.8836, 0.8564], ["O", 0.4122, 0.368, 0.7483], ["Zr", 0.1112, 0.662, 0.8372], ["O", 0.3482, 0.3772, 0.6908], ["O", 0.7669, 0.4988, 0.7933], ["O", 0.364, 0.6071, 0.739], ["Zr", 0.756, 0.051, 0.8754], ["O", 0.1628, 0.8319, 0.6394], ["Al", 0.7788, 0.6744, 0.7202], ["O", 0.0858, 0.3998, 0.9136], ["Zr", 0.028, 0.2095, 0.9329], ["O", 0.8001, 0.9516, 0.7474], ["Zr", 0.565, 0.8001, 0.7551], ["O", 0.8758, 0.8369, 0.6979], ["Al", 0.4402, 0.5143, 0.72], ["O", 0.5142, 0.0015, 0.9639], ["O", 0.1529, 0.3229, 0.9659], ["O", 0.3309, 0.1743, 0.6432], ["Zr", 0.9106, 0.9279, 0.7825], ["O", 0.2014, 0.4126, 0.7834], ["O", 0.9808, 0.4979, 0.9644], ["Al", 0.6841, 0.1712, 0.6606], ["O", 0.839, 0.1834, 0.6402], ["O", 0.3047, 0.7668, 0.9113], ["Zr", 0.719, 0.5899, 0.8326], ["O", 0.8163, 0.6616, 0.64], ["O", 0.5072, 0.927, 0.739], ["O", 0.4978, 0.487, 0.9641], ["O", 0.9805, 0.4832, 0.6403], ["O", 0.0107, 0.0028, 0.9626], ["Al", 0.2345, 0.5808, 0.7673], ["Al", 0.3868, 0.9301, 0.9344], ["O", 0.3594, 0.179, 0.9647], ["O", 0.3044, 0.6468, 0.9645], ["O", 0.3932, 0.7241, 0.7881], ["O", 0.4769, 0.0788, 0.8501], ["O", 0.1428, 0.1264, 0.9133], ["O", 0.488, 0.5078, 0.6396], ["O", 0.1587, 0.0514, 0.6941], ["Al", 0.1513, 0.6329, 0.7025], ["O", 0.5222, 0.5612, 0.8265], ["Al", 0.9989, 0.3323, 0.6663], ["O", 0.5271, 0.0101, 0.6395], ["Al", 0.5428, 0.0882, 0.7202], ["O", 0.9959, 0.8577, 0.8909], ["O", 0.6729, 0.3658, 0.9632], ["Al", 0.3126, 0.4921, 0.6642], ["O", 0.9941, 0.9764, 0.6402], ["Zr", 0.4976, 0.7284, 0.8244], ["O", 0.7942, 0.246, 0.8715], ["O", 0.9238, 0.7941, 0.8191], ["Al", 0.6345, 0.6509, 0.6603], ["Al", 0.7553, 0.3824, 0.8743], ["O", 0.6685, 0.3192, 0.6406], ["O", 0.4295, 0.2622, 0.8006], ["Zr", 0.0508, 0.8731, 0.669], ["Zr", 0.9439, 0.6098, 0.7654], ["O", 0.0965, 0.6125, 0.7954], ["O", 0.8274, 0.0485, 0.916], ["O", 0.9131, 0.0346, 0.8562], ["O", 0.6643, 0.8579, 0.9629], ["O", 0.0912, 0.0782, 0.8081], ["O", 0.6231, 0.3739, 0.8494], ["O", 0.4648, 0.1701, 0.6993], ["O", 0.6229, 0.0395, 0.6897], ["O", 0.8494, 0.672, 0.9633], ["Zr", 0.156, 0.5899, 0.9326], ["Zr", 0.0853, 0.9116, 0.9312], ["O", 0.6099, 0.2088, 0.7511], ["O", 0.8318, 0.1631, 0.9633], ["O", 0.0127, 0.6723, 0.9214], ["O", 0.6855, 0.8313, 0.7977], ["Zr", 0.476, 0.8373, 0.6714], ["Al", 0.3127, 0.171, 0.8973], ["O", 0.5579, 0.9907, 0.9107], ["O", 0.7807, 0.513, 0.736], ["O", 0.084, 0.1063, 0.754]]}, "structure_after_r2scan": {"lattice_angstrom": [[9.228, 5.328, 0.0], [-9.228, 5.328, 0.0], [0.0, 0.0, 45.375]], "sites_fractional": [["Si", 0.9967, 0.4965, 0.6042], ["Si", 0.1659, 0.8311, 0.6037], ["Si", 0.9977, 0.9951, 0.6046], ["Si", 0.1635, 0.3327, 0.6042], ["Si", 0.3319, 0.6635, 0.6039], ["Si", 0.331, 0.1663, 0.6073], ["Si", 0.4953, 0.4975, 0.6033], ["Si", 0.6642, 0.8297, 0.605], ["Si", 0.5017, 0.9999, 0.6031], ["Si", 0.6637, 0.3292, 0.6038], ["Si", 0.8304, 0.665, 0.603], ["Si", 0.8342, 0.167, 0.6035], ["C", 0.165, 0.6636, 0.5906], ["C", 0.3334, 0.0007, 0.5913], ["C", 0.1646, 0.165, 0.5917], ["C", 0.3302, 0.4971, 0.5897], ["C", 0.4988, 0.8313, 0.5904], ["C", 0.4975, 0.331, 0.5912], ["C", 0.664, 0.6648, 0.59], ["C", 0.8311, 0.9975, 0.5913], ["C", 0.667, 0.1659, 0.5895], ["C", 0.8307, 0.4979, 0.5904], ["C", 0.9984, 0.8303, 0.5897], ["C", 0.9989, 0.3322, 0.5897], ["Si", 0.1663, 0.6659, 0.5487], ["Si", 0.3334, 0.0007, 0.5491], ["Si", 0.1665, 0.1664, 0.5493], ["Si", 0.3324, 0.4993, 0.5484], ["Si", 0.4999, 0.8328, 0.5486], ["Si", 0.4992, 0.3325, 0.549], ["Si", 0.6662, 0.6665, 0.5484], ["Si", 0.8328, 0.9994, 0.549], ["Si", 0.6668, 0.1667, 0.5482], ["Si", 0.8328, 0.4996, 0.5486], ["Si", 0.9997, 0.8328, 0.5484], ["Si", 1.0, 0.3332, 0.5484], ["C", 0.1667, 0.5, 0.5347], ["C", 0.3333, 0.8333, 0.5347], ["C", 0.1667, 1.0, 0.5347], ["C", 0.3333, 0.3333, 0.5347], ["C", 0.5, 0.6667, 0.5347], ["C", 0.5, 0.1667, 0.5347], ["C", 0.6667, 0.5, 0.5347], ["C", 0.8333, 0.8333, 0.5347], ["C", 0.6667, 1.0, 0.5347], ["C", 0.8333, 0.3333, 0.5347], ["C", 0.0, 0.6667, 0.5347], ["C", 0.0, 0.1667, 0.5347], ["Si", 0.1667, 0.5, 0.493], ["Si", 0.3333, 0.8333, 0.493], ["Si", 0.1667, 1.0, 0.493], ["Si", 0.3333, 0.3333, 0.493], ["Si", 0.5, 0.6667, 0.493], ["Si", 0.5, 0.1667, 0.493], ["Si", 0.6667, 0.5, 0.493], ["Si", 0.8333, 0.8333, 0.493], ["Si", 0.6667, 1.0, 0.493], ["Si", 0.8333, 0.3333, 0.493], ["Si", 0.0, 0.6667, 0.493], ["Si", 0.0, 0.1667, 0.493], ["C", 0.1667, 0.6667, 0.4791], ["C", 0.3333, 0.0, 0.4791], ["C", 0.1667, 0.1667, 0.4791], ["C", 0.3333, 0.5, 0.4791], ["C", 0.5, 0.8333, 0.4791], ["C", 0.5, 0.3333, 0.4791], ["C", 0.6667, 0.6667, 0.4791], ["C", 0.8333, 0.0, 0.4791], ["C", 0.6667, 0.1667, 0.4791], ["C", 0.8333, 0.5, 0.4791], ["C", 0.0, 0.8333, 0.4791], ["C", 0.0, 0.3333, 0.4791], ["Si", 0.1667, 0.6667, 0.4375], ["Si", 0.3333, 0.0, 0.4375], ["Si", 0.1667, 0.1667, 0.4375], ["Si", 0.3333, 0.5, 0.4375], ["Si", 0.5, 0.8333, 0.4375], ["Si", 0.5, 0.3333, 0.4375], ["Si", 0.6667, 0.6667, 0.4375], ["Si", 0.8333, 0.0, 0.4375], ["Si", 0.6667, 0.1667, 0.4375], ["Si", 0.8333, 0.5, 0.4375], ["Si", 0.0, 0.8333, 0.4375], ["Si", 0.0, 0.3333, 0.4375], ["C", 1.0, 0.5, 0.4237], ["C", 0.1667, 0.8333, 0.4237], ["C", 0.0, 0.0, 0.4237], ["C", 0.1667, 0.3333, 0.4237], ["C", 0.3333, 0.6667, 0.4237], ["C", 0.3333, 0.1667, 0.4237], ["C", 0.5, 0.5, 0.4237], ["C", 0.6667, 0.8333, 0.4237], ["C", 0.5, 1.0, 0.4237], ["C", 0.6667, 0.3333, 0.4237], ["C", 0.8333, 0.6667, 0.4237], ["C", 0.8333, 0.1667, 0.4237], ["Si", 1.0, 0.5, 0.382], ["Si", 0.1667, 0.8333, 0.382], ["Si", 0.0, 0.0, 0.382], ["Si", 0.1667, 0.3333, 0.382], ["Si", 0.3333, 0.6667, 0.382], ["Si", 0.3333, 0.1667, 0.382], ["Si", 0.5, 0.5, 0.382], ["Si", 0.6667, 0.8333, 0.382], ["Si", 0.5, 1.0, 0.382], ["Si", 0.6667, 0.3333, 0.382], ["Si", 0.8333, 0.6667, 0.382], ["Si", 0.8333, 0.1667, 0.382], ["C", 0.1667, 0.6667, 0.3681], ["C", 0.3333, 0.0, 0.3681], ["C", 0.1667, 0.1667, 0.3681], ["C", 0.3333, 0.5, 0.3681], ["C", 0.5, 0.8333, 0.3681], ["C", 0.5, 0.3333, 0.3681], ["C", 0.6667, 0.6667, 0.3681], ["C", 0.8333, 0.0, 0.3681], ["C", 0.6667, 0.1667, 0.3681], ["C", 0.8333, 0.5, 0.3681], ["C", 0.0, 0.8333, 0.3681], ["C", 0.0, 0.3333, 0.3681], ["H", 0.1667, 0.6667, 0.3445], ["H", 0.3333, 0.0, 0.3445], ["H", 0.1667, 0.1667, 0.3445], ["H", 0.3333, 0.5, 0.3445], ["H", 0.5, 0.8333, 0.3445], ["H", 0.5, 0.3333, 0.3445], ["H", 0.6667, 0.6667, 0.3445], ["H", 0.8333, 0.0, 0.3445], ["H", 0.6667, 0.1667, 0.3445], ["H", 0.8333, 0.5, 0.3445], ["H", 0.0, 0.8333, 0.3445], ["H", 0.0, 0.3333, 0.3445], ["Si", 0.9972, 0.4997, 0.0013], ["Si", 0.1744, 0.8374, 0.9993], ["Si", 0.0023, 0.0017, 0.9993], ["Si", 0.1675, 0.3334, 0.001], ["Si", 0.3305, 0.6634, 1.0], ["Si", 0.3382, 0.1698, 0.0001], ["Si", 0.5004, 0.5009, 0.9991], ["Si", 0.6662, 0.8365, 0.9982], ["Si", 0.5016, 0.0001, 0.0005], ["Si", 0.6675, 0.3385, 0.0003], ["Si", 0.8355, 0.6709, 0.9991], ["Si", 0.8347, 0.1678, 0.9998], ["C", 0.1656, 0.6674, 0.0135], ["C", 0.3366, 0.0019, 0.0138], ["C", 0.1687, 0.1667, 0.0137], ["C", 0.3344, 0.5003, 0.0138], ["C", 0.4984, 0.8322, 0.0135], ["C", 0.5021, 0.3359, 0.0146], ["C", 0.668, 0.6702, 0.0123], ["C", 0.8352, 0.0013, 0.0132], ["C", 0.668, 0.1695, 0.0129], ["C", 0.8332, 0.5028, 0.0142], ["C", 0.0045, 0.8358, 0.0125], ["C", 0.9997, 0.3343, 0.014], ["Si", 0.1664, 0.667, 0.0554], ["Si", 0.3337, 0.0001, 0.0555], ["Si", 0.167, 0.1664, 0.0553], ["Si", 0.3339, 0.5001, 0.0554], ["Si", 0.4995, 0.8326, 0.0552], ["Si", 0.5004, 0.3338, 0.0556], ["Si", 0.6668, 0.6674, 0.0546], ["Si", 0.8338, 0.0, 0.055], ["Si", 0.6668, 0.1672, 0.0552], ["Si", 0.8328, 0.5005, 0.0556], ["Si", 0.0009, 0.8338, 0.0549], ["Si", 0.9996, 0.3331, 0.0556], ["C", 0.1667, 0.5, 0.0692], ["C", 0.3333, 0.8333, 0.0692], ["C", 0.1667, 1.0, 0.0692], ["C", 0.3333, 0.3333, 0.0692], ["C", 0.5, 0.6667, 0.0692], ["C", 0.5, 0.1667, 0.0692], ["C", 0.6667, 0.5, 0.0692], ["C", 0.8333, 0.8333, 0.0692], ["C", 0.6667, 1.0, 0.0692], ["C", 0.8333, 0.3333, 0.0692], ["C", 0.0, 0.6667, 0.0692], ["C", 0.0, 0.1667, 0.0692], ["Si", 0.1667, 0.5, 0.111], ["Si", 0.3333, 0.8333, 0.111], ["Si", 0.1667, 1.0, 0.111], ["Si", 0.3333, 0.3333, 0.111], ["Si", 0.5, 0.6667, 0.111], ["Si", 0.5, 0.1667, 0.111], ["Si", 0.6667, 0.5, 0.111], ["Si", 0.8333, 0.8333, 0.111], ["Si", 0.6667, 1.0, 0.111], ["Si", 0.8333, 0.3333, 0.111], ["Si", 0.0, 0.6667, 0.111], ["Si", 0.0, 0.1667, 0.111], ["C", 0.1667, 0.6667, 0.1249], ["C", 0.3333, 0.0, 0.1249], ["C", 0.1667, 0.1667, 0.1249], ["C", 0.3333, 0.5, 0.1249], ["C", 0.5, 0.8333, 0.1249], ["C", 0.5, 0.3333, 0.1249], ["C", 0.6667, 0.6667, 0.1249], ["C", 0.8333, 0.0, 0.1249], ["C", 0.6667, 0.1667, 0.1249], ["C", 0.8333, 0.5, 0.1249], ["C", 0.0, 0.8333, 0.1249], ["C", 0.0, 0.3333, 0.1249], ["Si", 0.1667, 0.6667, 0.1665], ["Si", 0.3333, 0.0, 0.1665], ["Si", 0.1667, 0.1667, 0.1665], ["Si", 0.3333, 0.5, 0.1665], ["Si", 0.5, 0.8333, 0.1665], ["Si", 0.5, 0.3333, 0.1665], ["Si", 0.6667, 0.6667, 0.1665], ["Si", 0.8333, 0.0, 0.1665], ["Si", 0.6667, 0.1667, 0.1665], ["Si", 0.8333, 0.5, 0.1665], ["Si", 0.0, 0.8333, 0.1665], ["Si", 0.0, 0.3333, 0.1665], ["C", 1.0, 0.5, 0.1802], ["C", 0.1667, 0.8333, 0.1802], ["C", 0.0, 0.0, 0.1802], ["C", 0.1667, 0.3333, 0.1802], ["C", 0.3333, 0.6667, 0.1802], ["C", 0.3333, 0.1667, 0.1802], ["C", 0.5, 0.5, 0.1802], ["C", 0.6667, 0.8333, 0.1802], ["C", 0.5, 1.0, 0.1802], ["C", 0.6667, 0.3333, 0.1802], ["C", 0.8333, 0.6667, 0.1802], ["C", 0.8333, 0.1667, 0.1802], ["Si", 1.0, 0.5, 0.222], ["Si", 0.1667, 0.8333, 0.222], ["Si", 0.0, 0.0, 0.222], ["Si", 0.1667, 0.3333, 0.222], ["Si", 0.3333, 0.6667, 0.222], ["Si", 0.3333, 0.1667, 0.222], ["Si", 0.5, 0.5, 0.222], ["Si", 0.6667, 0.8333, 0.222], ["Si", 0.5, 1.0, 0.222], ["Si", 0.6667, 0.3333, 0.222], ["Si", 0.8333, 0.6667, 0.222], ["Si", 0.8333, 0.1667, 0.222], ["C", 0.1667, 0.6667, 0.2359], ["C", 0.3333, 0.0, 0.2359], ["C", 0.1667, 0.1667, 0.2359], ["C", 0.3333, 0.5, 0.2359], ["C", 0.5, 0.8333, 0.2359], ["C", 0.5, 0.3333, 0.2359], ["C", 0.6667, 0.6667, 0.2359], ["C", 0.8333, 0.0, 0.2359], ["C", 0.6667, 0.1667, 0.2359], ["C", 0.8333, 0.5, 0.2359], ["C", 0.0, 0.8333, 0.2359], ["C", 0.0, 0.3333, 0.2359], ["H", 0.1667, 0.6667, 0.2594], ["H", 0.3333, 0.0, 0.2594], ["H", 0.1667, 0.1667, 0.2594], ["H", 0.3333, 0.5, 0.2594], ["H", 0.5, 0.8333, 0.2594], ["H", 0.5, 0.3333, 0.2594], ["H", 0.6667, 0.6667, 0.2594], ["H", 0.8333, 0.0, 0.2594], ["H", 0.6667, 0.1667, 0.2594], ["H", 0.8333, 0.5, 0.2594], ["H", 0.0, 0.8333, 0.2594], ["H", 0.0, 0.3333, 0.2594], ["O", 0.6875, 0.562, 0.6874], ["Al", 0.6766, 0.0021, 0.9426], ["O", 0.2947, 0.996, 0.9109], ["O", 0.9809, 0.1948, 0.6912], ["Zr", 0.3916, 0.891, 0.8723], ["Zr", 0.2398, 0.2537, 0.7798], ["O", 0.1564, 0.4884, 0.6845], ["O", 0.2018, 0.8525, 0.962], ["Zr", 0.9703, 0.0466, 0.7146], ["O", 0.277, 0.1529, 0.8588], ["O", 0.9119, 0.5476, 0.8596], ["O", 0.9234, 0.7785, 0.7555], ["Zr", 0.8245, 0.495, 0.6696], ["O", 0.1611, 0.3515, 0.6406], ["Al", 0.4471, 0.2134, 0.8381], ["O", 0.306, 0.6827, 0.8493], ["O", 0.8251, 0.322, 0.6836], ["Al", 0.8889, 0.6531, 0.8908], ["Al", 0.8404, 0.5177, 0.9451], ["O", 0.0025, 0.6598, 0.6902], ["O", 0.4888, 0.6508, 0.6852], ["O", 0.1787, 0.8421, 0.8504], ["O", 0.7451, 0.6561, 0.8719], ["Al", 0.335, 0.2003, 0.6818], ["O", 0.3053, 0.7935, 0.6925], ["O", 0.6534, 0.8103, 0.6416], ["Zr", 0.0566, 0.9695, 0.8483], ["O", 0.4643, 0.3067, 0.9102], ["O", 0.3416, 0.6599, 0.6401], ["O", 0.7726, 0.4679, 0.9085], ["O", 0.6154, 0.6436, 0.737], ["Zr", 0.5915, 0.3623, 0.7643], ["O", 0.1068, 0.5966, 0.7414], ["Al", 0.4958, 0.3375, 0.947], ["O", 0.5733, 0.8807, 0.8562], ["O", 0.4099, 0.3639, 0.7486], ["Zr", 0.1095, 0.6445, 0.8382], ["O", 0.3478, 0.3751, 0.6905], ["O", 0.7658, 0.4936, 0.7935], ["O", 0.361, 0.6021, 0.7389], ["Zr", 0.7555, 0.0456, 0.8754], ["O", 0.1614, 0.8296, 0.6394], ["Al", 0.7768, 0.6717, 0.7204], ["O", 0.0805, 0.3924, 0.9131], ["Zr", 0.0241, 0.2037, 0.9335], ["O", 0.7969, 0.9463, 0.7463], ["Zr", 0.562, 0.7978, 0.7546], ["O", 0.8748, 0.8337, 0.6979], ["Al", 0.4373, 0.509, 0.7202], ["O", 0.5113, 0.9987, 0.9637], ["O", 0.152, 0.3243, 0.9655], ["O", 0.3301, 0.1728, 0.6429], ["Zr", 0.9054, 0.9258, 0.7824], ["O", 0.195, 0.4066, 0.783], ["O", 0.98, 0.4953, 0.9644], ["Al", 0.6846, 0.1697, 0.6603], ["O", 0.8389, 0.1824, 0.6399], ["O", 0.2986, 0.7603, 0.9114], ["Zr", 0.72, 0.5836, 0.8328], ["O", 0.816, 0.6596, 0.6399], ["O", 0.5039, 0.9252, 0.7387], ["O", 0.4964, 0.4848, 0.9637], ["O", 0.98, 0.4806, 0.6402], ["O", 0.0087, 0.0016, 0.9625], ["Al", 0.232, 0.5763, 0.7672], ["Al", 0.381, 0.9235, 0.9347], ["O", 0.3586, 0.1775, 0.9645], ["O", 0.306, 0.6482, 0.9644], ["O", 0.3894, 0.7184, 0.7879], ["O", 0.4679, 0.0677, 0.8498], ["O", 0.1385, 0.1204, 0.9135], ["O", 0.4869, 0.507, 0.6395], ["O", 0.156, 0.0491, 0.6935], ["Al", 0.1506, 0.6312, 0.7025], ["O", 0.5283, 0.5618, 0.8241], ["Al", 0.999, 0.3319, 0.6658], ["O", 0.5278, 0.0087, 0.6392], ["Al", 0.5408, 0.0863, 0.7199], ["O", 0.9924, 0.8514, 0.8909], ["O", 0.6719, 0.3635, 0.9631], ["Al", 0.3127, 0.4914, 0.6639], ["O", 0.9932, 0.9747, 0.6402], ["Zr", 0.4986, 0.7266, 0.8239], ["O", 0.7904, 0.2395, 0.8714], ["O", 0.9131, 0.7932, 0.8189], ["Al", 0.6331, 0.649, 0.6603], ["Al", 0.7495, 0.3745, 0.8748], ["O", 0.6678, 0.3172, 0.6405], ["O", 0.4258, 0.2552, 0.8007], ["Zr", 0.0481, 0.8695, 0.6686], ["Zr", 0.9418, 0.6061, 0.7654], ["O", 0.0921, 0.6069, 0.796], ["O", 0.8234, 0.044, 0.9161], ["O", 0.9132, 0.0308, 0.8562], ["O", 0.6632, 0.8552, 0.9629], ["O", 0.0898, 0.0722, 0.8078], ["O", 0.6182, 0.3652, 0.8496], ["O", 0.4601, 0.1657, 0.6992], ["O", 0.6219, 0.0388, 0.6895], ["O", 0.8496, 0.6705, 0.963], ["Zr", 0.1553, 0.5819, 0.9331], ["Zr", 0.0796, 0.9052, 0.9316], ["O", 0.6094, 0.2072, 0.7506], ["O", 0.8293, 0.1607, 0.9631], ["O", 0.0115, 0.6664, 0.9213], ["O", 0.681, 0.8387, 0.7965], ["Zr", 0.4751, 0.8358, 0.6711], ["Al", 0.3086, 0.1646, 0.8977], ["O", 0.5523, 0.9829, 0.9108], ["O", 0.778, 0.5103, 0.7362], ["O", 0.0802, 0.104, 0.7537]]}, "definitions": "The barrier for holes is the channel's valence edge less the insulator's, and that for electrons is the insulator's conduction edge less the channel's. By our own rule, the glass's valence edge passes over one filled level for every 20 anions, which in oxides usually puts it 0.2 to 0.7 eV under the highest, and with nitrogen can put it further. Its conduction edge passes over up to as many empty levels that are spread over fewer than ten atoms.", "run_times": ["r²SCAN and HSE06 on the channel's crystal (8 atoms): 8 s on 16 vCPUs (Intel Xeon).", "melt, quench and vibrations of the glass with PET-MAD, 6 runs (110 atoms): 1,083 to 4,447 s each on 4 vCPUs (AMD EPYC, Intel Xeon).", "r²SCAN relaxation of the glass in the DFT code, 6 runs (110 atoms): 102 to 348 s each on 16 vCPUs (AMD EPYC, Intel Xeon).", "levels of the glass in the DFT code, once with HSE06 and twice with dielectric-dependent PBE0, 6 runs (110 atoms): 188 to 1,112 s each on 16 vCPUs (AMD EPYC, Intel Xeon).", "melt and quench of the insulator on the channel with PET-MAD, 10 runs (279 atoms): 1,060 to 5,962 s each on 16 vCPUs (AMD EPYC, Intel Xeon).", "r²SCAN relaxation of the stack in the DFT code, 10 runs (375 atoms): 129 to 354 s each on 16 vCPUs (AMD EPYC, Intel Xeon)."]}